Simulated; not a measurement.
{"formula": "ZnScInTe3", "space_group": "Cmcm", "property": "band gap", "method": {"name": "HSE06, without phonons or spin–orbit coupling, but for the values that name the coupling", "program": "dft", "known_error": "In our tests on 150 semiconductors to which it gave 1 to 4 eV, HSE06 missed the measured gap by 0.3 eV on average, and was up to about 1 eV too narrow in ionic ones."}, "notes": ["HSE06's band edges were sought on its k-mesh, at points where the ground state's bands lie at or near their edges, and where its own levels pointed to a narrower gap. So a place that symmetry doesn't fix is usually taken from those bands, and is only rough.", "The change that spin–orbit coupling makes to the gap is from HSE06 made self-consistent with it.", "In our tests on 16 gaps under 4 eV, HSE06 with the coupling was 0.2 eV narrower than measured on average, and it can be 1 eV narrower in an ionic crystal.", "Coordinates of k are in the reciprocal axes of the conventional cell."], "structure": {"cell": {"a": 4.195, "b": 14.911, "c": 11.025}, "sites": [["Zn", "4c", 0, 0.4647, 0.25], ["Sc", "4a", 0, 0, 0], ["In", "4c", 0, 0.7577, 0.25], ["Te", "4c", 0, 0.0752, 0.25], ["Te", "8f", 0, 0.3662, 0.0532]], "relaxed_in": "r²SCAN+rVV10", "starting_structure": "a calculated one from the Open Quantum Materials Database"}, "values": {"band_gap_eV": 1.12, "gap_type": "indirect", "valence_top_at": "near k = (0, 0.61, 0)", "conduction_bottom_at": "zone-boundary point k = (0.5, 0.5, 0)", "least_direct_gap_eV": 1.34, "least_direct_gap_at": "near k = (0, 0.61, 0)", "band_gap_with_spin_orbit_eV": 1.0, "least_direct_gap_with_spin_orbit_eV": 1.24}, "ground_state": {"method": "r²SCAN+rVV10", "program": "dft", "energy_above_hull_meV_per_atom": 40, "band_gap_eV": 0.79, "band_gap_with_spin_orbit_eV": 0.7, "magnetic_order": "none"}, "run_times": {"this_property": ["HSE06 single point with band energies, 2 runs (12 atoms): 13 s (12 k-points, bands at 3 k-points) and 50 s (81 k-points, bands at 8 k-points) on 16 vCPUs (AMD EPYC).", "HSE06+SOC single point with band energies (12 atoms, 12 k-points, bands at 3 k-points): 59 s on 32 vCPUs (AMD EPYC).", "Together these used 48 vCPU-minutes."]}}